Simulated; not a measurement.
{"formula": "EuZnGeS4", "space_group": "Fddd", "property": "a calculation that gave no result", "of": "relaxed structure and ground state", "method": {"name": "r²SCAN", "program": "ABINIT 10.8.3", "in_general": "The crystal is relaxed with density functional theory in ABINIT, a plane-wave PAW code, using r²SCAN, a meta-GGA functional, with spin. DFT starts from a learned potential's guess (PET-MAD or PET-OMat) where that lies near the starting structure, and from the starting structure too where the guess goes far. A few collinear magnetic orders are tried wherever a moment survives, and the relaxation keeps the starting symmetry unless such an order lowers it. All this is at 0 K, for perfectly ordered crystals, without zero-point energy, spin–orbit coupling, a Hubbard U or long-range dispersion forces. ABINIT's PAW files are the JTH set, which was made with PBE.", "caveats": ["Its measured Zn–S and Ge–S bonds are about equally long, so Zn and Ge are probably mixed in the real crystal. Here they are ordered."]}, "notes": ["Its times may leave out other runs that it had begun."], "structure": {"relaxed_in": null, "starting_structure": "a measured one from the Crystallography Open Database", "before_relaxation": {"space_group": "Fddd", "origin_choice": 2, "cell": {"a": 12.234, "b": 20.398, "c": 20.682}, "sites": [["Eu", "8a", 0.125, 0.125, 0.125], ["Eu", "8b", 0.125, 0.125, 0.625], ["Eu", "16g", 0.125, 0.125, 0.3732], ["Zn", "32h", 0.0862, 0.3041, 0.2498], ["Ge", "32h", 0.1241, 0.2625, 0.7505], ["S", "32h", 0.0007, 0, 0.9167], ["S", "32h", 0.0013, 0.2503, 0.667], ["S", "32h", 0.0044, 0.345, 0.4991], ["S", "32h", 0.0149, 0.0794, 0.7512]]}}, "notes_on_the_results": {"notes": ["It was stopped before it finished."]}, "run_times": {"this_calculation": ["The learned potential PET-OMat, first guess at the structure, which DFT may not use (56 atoms): 8 s on 4 vCPUs (Intel Xeon).", "ABINIT, r²SCAN single point, unfinished, 2 runs (56 atoms, 4 k-points, spin-polarised, light settings): 8.0 h each on 16 vCPUs (Intel Xeon).", "Together these used 256 vCPU-hours."]}}